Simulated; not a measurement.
{"formula": "Zn2GeSiAs4", "space_group": "I-4", "property": "surface energy and band edges", "of": {"face": "(0 0 1)", "terminations": ["half a plane of As, with ZnSi at 1.35 Å beneath it as cut", "half a plane of As, with ZnGe at 1.41 Å beneath it as cut"]}, "method": {"name": "r²SCAN on a slab, with HSE06 for the band edges that are marked so", "program": "dft", "known_error": "In our tests on ten faces, ionisation energies were on average 0.4 eV off in HSE06 and 0.8 in r²SCAN, and up to 1.1 and 1.7 too low (MgO), and seven faces' affinities 0.3 and 0.4 eV off on average, and up to 0.9 and 1.2; the surface energy is untested."}, "notes": ["The band edges are the crystal's own, and leave out the face's states in the gap, which either side may hold.", "The cut leaves half of one plane on each side, and a face that ends in a whole plane can have very different values.", "The cut breaks 6.3 Zn–As (2.45 Å), 3.1 Ge–As (2.44 Å) and 3.1 Si–As (2.37 Å) bonds per nm², for the two new faces together.", "The slab's two sides differ, so its energy and stress are their means, and any pair of numbers is in the order of the terminations.", "The slab is bare and stoichiometric. A learned potential (PET-OMat) chose its cut and starting positions, from which r²SCAN relaxed it, with its middle held. A reconstruction may have been missed."], "caution": "Some of these results are doubtful; see the notes after them.", "values": {"mean_surface_energy_J_per_m2": 0.92, "ionisation_energy_eV": [5.32, 5.2], "electron_affinity_eV": [4.33, 4.2], "ionisation_energy_hse06_eV": [5.53, 5.39], "electron_affinity_hse06_eV": [4.12, 3.98], "empty_surface_states_below_conduction_bottom_eV": 0.3, "mean_tensile_surface_stress_averaged_over_directions_N_per_m": 1.0, "outer_atoms_move_out_from_slab_middle_A": [{"As": 0.12}, {"As": 0.11}]}, "structure": {"cell": {"a": 5.64, "c": 11.061}, "sites": [["Zn", "2a", 0, 0, 0], ["Zn", "2c", 0, 0.5, 0.25], ["Ge", "2b", 0, 0, 0.5], ["Si", "2d", 0, 0.5, 0.75], ["As", "8g", 0.243, 0.2559, 0.6276]], "relaxed_in": "r²SCAN", "starting_structure": "a calculated one from the Open Quantum Materials Database", "slab": {"atoms": 64, "thickness_A": 22.1, "surface_cell": {"a": 5.64, "b": 11.28, "gamma": 90.0}}}, "ground_state": {"method": "r²SCAN", "program": "dft", "energy_above_hull_meV_per_atom": 0, "magnetic_order": "none"}, "notes_on_the_results": {"notes": ["Relaxing forms new As–As bonds of 2.50 Å.", "It moves Si atoms by up to 1.0 Å, so the values are of a face that has rearranged, and may no longer end as it was cut.", "Another cut of this face gives 1.02 J/m², as the mean of its two sides.", "Another cut of this face, which the learned potential puts about as low or lower, wasn't calculated to the end or failed a check.", "The remaining notes are on the crystal's structure and ground state.", "At its size, the gap in r²SCAN is typically 20 to 40% too narrow, by our tests, and can be under half the real one."]}, "run_times": {"this_property": ["The learned potential PET-OMat, first guess at the structure, which DFT may not use (8 atoms): 10 s on 4 vCPUs (AMD EPYC).", "The learned potential PET-OMat, screening and relaxations of candidate slabs, 3 runs (at most 128 atoms): from 56 s (1 face) to 3.6 min (14 faces) on 16 vCPUs (AMD EPYC), summing to 5.7 min.", "r²SCAN single point, 29 runs: from 16 s (16 atoms, 112 k-points) to 2.8 min (64 atoms, 49 k-points, cell with vacuum) on 16 vCPUs (AMD EPYC), summing to 29 min.", "r²SCAN single point, 6 runs: from 11 s (8 atoms, 63 k-points) to 38 s (24 atoms, 9 k-points, cell with vacuum) on 4 vCPUs (AMD EPYC), summing to 1.9 min.", "r²SCAN relaxation in a fixed cell, 9 runs (cell with vacuum): from 23 s (24 atoms, 9 k-points, 6 steps) to 88 s (32 atoms, 42 k-points, 5 steps) on 16 vCPUs (AMD EPYC), summing to 8.9 min.", "r²SCAN single point with band energies, 3 runs (cell with vacuum): from 91 s (40 atoms, 25 k-points, bands at 20 k-points) to 3.2 min (64 atoms, 15 k-points, bands at 22 k-points) on 16 vCPUs (AMD EPYC), summing to 6.4 min.", "r²SCAN single point with band energies, 2 runs (8 atoms, bands at 1 k-point): 10 s (4×4×4 k-mesh) and 11 s (5×5×5 k-mesh) on 4 vCPUs (AMD EPYC).", "HSE06 single point with band energies (8 atoms, 5×5×5 k-mesh, bands at 2 k-points): 30 s on 16 vCPUs (AMD EPYC).", "HSE06 single point, 4 runs (cell with vacuum): from 10 min (24 atoms, 9 k-points) to 1.8 h (48 atoms, 9 k-points) on 16 vCPUs (AMD EPYC), summing to 2.6 h.", "Together these used 55 vCPU-hours.", "These runs were for 6 cuts of its faces together."]}}